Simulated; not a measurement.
{"material": "amorphous SiO₂/largely crystalline HfO₂ with an oxide layer of 50% Dy and 50% La, at 3.6×10¹⁴ cations/cm²", "family": "thinner and thicker dipole layers between amorphous silica and largely crystalline hafnia", "design": {"dopant": "La", "codopant": "Dy", "share": 50, "cations": 4}, "added_cations_1e14_per_cm2": {"Dy": 1.81, "La": 1.81}, "method": "Learned potentials made this structure. NEP89 quenched the two films, and PET-MAD relaxed them, and then, with every mass set to 25 u, melted the middle of the stack at 5000 K, held it at 3200 K for 4.5 ps, cooled it to 1400 K in 9 ps and then to 100 K, and relaxed it. r²SCAN in our DFT code at 500 eV (PAW, Γ point, dipole correction) then relaxed it for up to 12 steps, towards 0.12 eV/Å. Atoms tagged 0 stayed where the potentials put them, and those tagged 2 moved as one body. The undoped stacks' and crystalline oxides' values were calculated beforehand in our DFT code, with the same PAW files. A threshold shift is the vacuum step of a blank, which is the same stack with a layer of HfO₂, less this stack's. The learned potential is poor for open 4f shells, so it melted Y in place of Dy, and only the DFT relaxation tells the two apart. There Dy is trivalent, with its 4f electrons held in the core, so their levels are left out of the gap. The blank's layer has as many cations as this one. What HSE06 adds to the blank is taken from a blank with eight. No cell was tested for whether bonds still join the silica to the hafnia.", "check_against_measurements": "At this dose the method failed its check. With La, Al and Y, mean shifts from the blank were 0.165 V off, where predicting no shift gives 0.166, though the three came out in the measured order. From the stack with no layer, which wasn't the check's zero, they were 0.05 V off. The measured values were interpolated or scaled from other doses, and the other elements and quantities are unchecked at this one. Measured with Dy alone, in other stacks: about −0.25 V from a 1 nm cap, of which an unknown share reached the interface (Van Elshocht et al., Journal of Vacuum Science and Technology B 27, 209, 2009). Measured with La alone, in other stacks: −55 mV for each 10¹⁴/cm² (Suarez-Segovia et al., IEEE Electron Device Letters), and −0.35 V from a cap of unknown dose (Sato et al., VLSI Symposium 2008).", "limits": "There is no silicon channel, gate metal or fixed charge, and the layer was put at the interface by hand. The potentials have no explicit long-range electrostatics. PET-MAD's energies favour large dipoles more than r²SCAN's do, so it probably exaggerates differences between layers. The slab's free faces can set its gap. The melt's height is fixed by an assumed volume for each oxide, which the added thickness mostly repeats.", "note": "This is one small glass. Its step scatters from glass to glass by 0.6 to 1.2 V, depending on the layer, so only the mean of many is a prediction. A state's shares are as our DFT code divides it among the atoms, and another division would give other shares.", "caution": "Some of these results are doubtful; see the notes after them.", "zero_of_the_shifts": "The blank only adds HfO₂ to HfO₂, which should shift nothing, yet its vacuum step lies 0.21 ± 0.05 V from that of the stack with no layer, for an unknown cause. So the zero of these shifts is unsure by about that much, and those from the blank were mostly more negative than the measured ones.", "threshold_shift_of_all_cells_V": {"mean": -0.312, "standard_error": 0.072, "cells": 128, "mean_from_the_stack_with_no_layer": -0.099}, "r2SCAN": {"vacuum_step_hafnia_less_silica_eV": -1.52, "slab_gap_eV": 3.978, "highest_filled_state_shares": {"O": 0.95, "Si": 0.0, "Hf": 0.04, "Dy": 0.0, "La": 0.0}, "lowest_empty_state_shares": {"O": 0.4, "Si": 0.0, "Hf": 0.6, "Dy": 0.0, "La": 0.0}, "threshold_shift_V": -0.365, "largest_force_left_eV_per_angstrom": 0.503, "dopants": {"Dy": {"effective_coordination_number": 5.03, "oxygen_bond_angstrom": 2.262, "share_of_its_oxygens_on_Si": 0.3, "share_of_its_oxygens_on_Hf": 0.8}, "La": {"effective_coordination_number": 6.61, "oxygen_bond_angstrom": 2.492, "share_of_its_oxygens_on_Si": 0.47, "share_of_its_oxygens_on_Hf": 0.73}}, "Si_O_Si_bridges": 43, "oxygens_on_one_Si": 10, "O_O_bonds": 0}, "structure_from_the_learned_potentials": {"cell_angstrom": [10.5, 10.5, 29.0], "elements": "O O Si O Si Si Si O O O O Si O O O O O O O Si O Si O Si O Si Si O O Si O Si O O O O O Si O O Si O Si Si O O Si O O O O Si Si O O O Si O Si O O O O O O O O Si O Si Si O Hf O O Hf O Hf O O Hf O Hf O O O O O Hf Hf O O Hf O O O O Hf O O Hf O O O O O O O Hf Hf O O O O Hf O Hf O Hf Hf O O Hf Hf Hf O O Hf O O Hf O Hf O O O O Hf O Hf O O O O O O O O Dy La La O O Dy", "tags": "0111000110110110100101010110110110111100010001011111101100011000100111012211111112222121122112112121121111221221212222211222112122222111221121211111111111", "positions_angstrom": [[1.367, 3.552, 9.467], [0.859, 5.127, 11.512], [6.971, 4.768, 10.002], [4.59, 2.715, 13.129], [2.68, 0.043, 7.672], [1.785, 3.06, 7.971], [7.221, 2.867, 6.356], [7.613, 7.383, 13.26], [8.898, 8.94, 11.154], [1.906, 1.447, 7.904], [6.314, 9.24, 14.638], [4.754, 8.964, 14.206], [5.672, 4.278, 9.059], [0.395, 10.044, 12.424], [4.875, 7.606, 13.263], [3.459, 10.0, 9.018], [2.441, 1.702, 14.175], [0.466, 3.497, 7.046], [2.461, 7.602, 8.997], [1.296, 1.742, 15.321], [6.526, 1.433, 5.954], [3.55, 4.02, 12.786], [8.234, 2.994, 7.708], [7.8, 10.087, 10.909], [9.153, 5.465, 6.978], [3.726, 6.939, 12.27], [8.738, 2.582, 11.556], [6.089, 9.77, 7.188], [6.804, 9.737, 12.159], [7.411, 8.968, 13.464], [8.081, 5.749, 9.296], [10.493, 8.939, 11.284], [10.318, 2.685, 11.201], [5.876, 3.805, 6.569], [2.065, 1.123, 16.627], [3.712, 8.056, 11.099], [6.461, 5.695, 11.276], [1.109, 3.62, 11.04], [10.291, 7.312, 8.291], [7.688, 7.738, 7.766], [4.943, 3.433, 7.879], [0.071, 0.73, 14.86], [8.811, 6.591, 8.099], [9.366, 3.856, 6.826], [3.839, 0.305, 6.524], [3.97, 5.352, 11.889], [5.399, 0.698, 6.921], [2.417, 3.227, 11.926], [8.884, 5.661, 11.873], [7.102, 4.9, 13.795], [2.47, 6.949, 13.27], [10.368, 6.017, 12.406], [7.444, 5.898, 12.57], [5.242, 8.067, 8.978], [7.721, 3.481, 10.65], [4.234, 10.377, 13.535], [3.756, 8.474, 9.55], [8.5, 3.417, 5.436], [6.584, 8.789, 8.356], [4.821, 1.582, 15.469], [0.296, 7.508, 11.93], [1.533, 9.385, 7.375], [3.312, 3.668, 7.669], [7.314, 9.8, 9.405], [8.821, 9.513, 14.115], [0.505, 9.265, 9.768], [5.182, 1.82, 8.111], [10.477, 9.857, 13.992], [8.706, 2.871, 13.138], [4.032, 1.419, 14.048], [1.046, 8.33, 8.554], [8.33, 1.067, 11.123], [8.271, 9.703, 22.03], [4.773, 0.639, 23.557], [7.934, 1.848, 18.956], [3.043, 6.557, 15.132], [10.237, 6.648, 18.228], [6.432, 3.015, 19.441], [8.188, 6.953, 19.823], [4.595, 5.815, 16.306], [9.847, 2.787, 19.389], [10.019, 5.571, 21.748], [1.267, 4.452, 22.034], [3.021, 0.315, 21.745], [3.02, 5.563, 21.739], [10.007, 9.353, 17.663], [10.021, 0.32, 21.737], [4.775, 1.914, 18.772], [3.0, 2.815, 19.477], [6.521, 7.039, 23.13], [1.269, 0.637, 23.558], [1.67, 1.382, 19.517], [4.468, 5.485, 18.245], [1.266, 3.079, 23.508], [2.95, 4.023, 17.84], [0.51, 3.148, 15.446], [4.766, 3.081, 23.512], [9.186, 3.801, 14.859], [3.019, 3.037, 21.552], [7.601, 7.444, 17.525], [6.705, 8.472, 19.128], [8.268, 5.891, 23.564], [3.468, 4.641, 14.295], [10.183, 1.46, 17.934], [8.228, 4.184, 19.911], [1.211, 9.131, 19.82], [10.02, 8.294, 21.551], [6.52, 8.292, 21.547], [8.27, 5.616, 18.221], [10.021, 7.041, 23.136], [4.77, 5.89, 23.553], [6.385, 4.494, 17.994], [10.021, 3.044, 21.55], [8.548, 5.287, 16.152], [3.021, 7.036, 23.126], [3.02, 8.288, 21.543], [10.022, 1.787, 23.132], [6.522, 0.32, 21.74], [6.521, 1.785, 23.135], [1.137, 0.037, 18.103], [7.918, 2.547, 15.865], [8.272, 0.638, 23.558], [1.27, 9.702, 22.029], [3.021, 1.786, 23.136], [1.21, 5.202, 17.979], [2.916, 9.473, 17.904], [8.27, 8.333, 23.503], [3.254, 8.303, 19.459], [4.77, 8.331, 23.501], [8.272, 3.079, 23.505], [4.77, 4.448, 22.033], [6.521, 5.567, 21.742], [8.271, 4.454, 22.035], [5.056, 7.186, 19.053], [4.822, 9.525, 19.899], [4.664, 4.234, 19.947], [1.272, 8.331, 23.502], [4.772, 9.702, 22.029], [3.85, 8.499, 15.449], [9.776, 8.228, 19.439], [1.272, 5.89, 23.559], [8.309, 9.561, 19.885], [6.515, 3.041, 21.554], [1.247, 4.074, 19.861], [2.633, 6.463, 18.795], [6.531, 9.998, 17.698], [10.227, 5.657, 13.987], [0.696, 8.683, 14.774], [8.34, 0.702, 17.087], [9.676, 7.333, 15.771], [5.844, 3.901, 15.367], [9.934, 4.166, 18.007], [1.472, 6.147, 16.215], [4.563, 0.255, 17.265]]}, "structure_after_r2SCAN": {"cell_angstrom": [10.5, 10.5, 29.0], "elements": "O O Si O Si Si Si O O O O Si O O O O O O O Si O Si O Si O Si Si O O Si O Si O O O O O Si O O Si O Si Si O O Si O O O O Si Si O O O Si O Si O O O O O O O O Si O Si Si O Hf O O Hf O Hf O O Hf O Hf O O O O O Hf Hf O O Hf O O O O Hf O O Hf O O O O O O O Hf Hf O O O O Hf O Hf O Hf Hf O O Hf Hf Hf O O Hf O O Hf O Hf O O O O Hf O Hf O O O O O O O O Dy La La O O Dy", "tags": "0111000110110110100101010110110110111100010001011111101100011000100111012211111112222121122112112121121111221221212222211222112122222111221121211111111111", "positions_angstrom": [[1.367, 3.552, 9.467], [0.511, 5.151, 11.432], [6.908, 4.849, 9.997], [4.14, 3.263, 13.627], [2.68, 0.043, 7.672], [1.785, 3.06, 7.971], [7.221, 2.867, 6.356], [7.241, 7.489, 13.339], [8.867, 9.069, 11.199], [1.906, 1.447, 7.904], [6.217, 9.638, 14.691], [4.565, 9.45, 14.364], [5.672, 4.278, 9.059], [0.374, 10.024, 12.507], [4.733, 8.138, 13.394], [3.459, 10.0, 9.018], [2.129, 1.924, 14.461], [0.466, 3.497, 7.046], [2.461, 7.602, 8.997], [0.862, 1.879, 15.466], [6.526, 1.433, 5.954], [3.032, 4.429, 13.036], [8.234, 2.994, 7.708], [7.725, 10.146, 10.902], [9.153, 5.465, 6.978], [3.642, 7.336, 12.474], [8.649, 2.623, 11.522], [6.089, 9.77, 7.188], [6.665, 9.814, 12.098], [7.178, 9.109, 13.457], [8.081, 5.749, 9.296], [10.458, 8.989, 11.292], [10.223, 2.661, 11.121], [5.876, 3.805, 6.569], [1.45, 1.4, 16.918], [3.731, 8.19, 11.11], [6.241, 5.814, 11.171], [0.963, 3.674, 11.005], [10.291, 7.312, 8.291], [7.688, 7.738, 7.766], [4.943, 3.433, 7.879], [-0.089, 0.65, 14.936], [8.811, 6.591, 8.099], [9.366, 3.856, 6.826], [3.839, 0.305, 6.524], [3.864, 5.703, 12.361], [5.399, 0.698, 6.921], [2.26, 3.471, 11.966], [8.608, 6.009, 11.748], [6.951, 4.943, 13.624], [2.309, 7.578, 13.29], [10.09, 6.102, 12.346], [7.188, 6.058, 12.489], [5.242, 8.067, 8.978], [7.654, 3.606, 10.71], [4.162, 10.903, 13.661], [3.756, 8.474, 9.55], [8.5, 3.417, 5.436], [6.584, 8.789, 8.356], [4.458, 1.856, 15.828], [0.2, 7.534, 11.9], [1.533, 9.385, 7.375], [3.312, 3.668, 7.669], [7.314, 9.8, 9.405], [8.677, 9.5, 14.037], [0.505, 9.265, 9.768], [5.182, 1.82, 8.111], [10.337, 9.806, 14.033], [8.655, 2.909, 13.099], [3.736, 1.81, 14.373], [1.046, 8.33, 8.554], [8.176, 1.146, 11.088], [7.322, 9.785, 21.91], [3.824, 0.72, 23.438], [6.952, 2.0, 18.688], [2.111, 6.957, 15.141], [9.327, 6.671, 18.258], [5.456, 3.1, 19.347], [7.259, 7.047, 19.752], [3.653, 6.2, 16.259], [8.945, 2.761, 19.218], [9.069, 5.653, 21.629], [0.318, 4.534, 21.914], [2.072, 0.397, 21.626], [2.07, 5.644, 21.62], [9.189, 9.302, 17.528], [9.072, 0.402, 21.618], [3.812, 1.947, 18.858], [2.027, 2.875, 19.347], [5.572, 7.12, 23.011], [0.32, 0.719, 23.439], [0.447, 1.606, 19.464], [3.544, 5.603, 18.119], [0.317, 3.161, 23.389], [2.06, 4.121, 17.748], [-0.039, 3.197, 15.498], [3.817, 3.162, 23.393], [8.769, 3.973, 14.744], [2.07, 3.118, 21.432], [6.68, 7.457, 17.439], [5.792, 8.515, 19.007], [7.319, 5.973, 23.445], [2.242, 5.092, 14.268], [9.161, 1.412, 17.704], [7.314, 4.243, 19.804], [0.265, 9.32, 19.749], [9.07, 8.376, 21.432], [5.571, 8.374, 21.428], [7.426, 5.692, 18.206], [9.072, 7.123, 23.017], [3.821, 5.971, 23.434], [5.485, 4.605, 17.884], [9.072, 3.126, 21.431], [7.794, 5.429, 16.078], [2.072, 7.118, 23.007], [2.071, 8.37, 21.424], [9.072, 1.869, 23.012], [5.573, 0.401, 21.621], [5.572, 1.867, 23.016], [0.197, 0.128, 18.034], [7.296, 2.788, 15.612], [7.322, 0.719, 23.438], [0.321, 9.784, 21.91], [2.071, 1.867, 23.017], [0.325, 5.271, 17.916], [1.904, 9.443, 17.759], [7.32, 8.414, 23.384], [2.316, 8.368, 19.362], [3.82, 8.412, 23.382], [7.323, 3.161, 23.386], [3.82, 4.53, 21.914], [5.572, 5.649, 21.622], [7.321, 4.536, 21.916], [4.118, 7.271, 19.004], [3.857, 9.64, 19.735], [3.724, 4.332, 19.828], [0.323, 8.413, 23.383], [3.822, 9.784, 21.91], [3.563, 9.121, 15.562], [8.862, 8.33, 19.359], [0.323, 5.972, 23.44], [7.396, 9.642, 19.771], [5.566, 3.122, 21.435], [0.347, 4.216, 19.785], [1.716, 6.547, 18.73], [5.672, 10.042, 17.65], [9.828, 5.69, 13.903], [0.438, 8.569, 14.859], [7.259, 0.875, 16.806], [8.954, 7.46, 15.809], [5.615, 4.338, 15.427], [9.074, 4.158, 17.878], [0.546, 6.285, 16.224], [3.663, 0.238, 17.31]]}, "notes_on_the_results": {"known_limit": "Where our DFT code holds a lanthanide's 4f shell in the core, it uses pslibrary's PAW files with an added f projector. That projector was set by agreement with VASP, so a repeat in VASP isn't wholly independent. "}, "run_times": ["melt and quench of 2 cells with the learned potential PET-MAD, 64 runs (154 atoms): 1,974 to 5,751 s each on 4 vCPUs (AMD EPYC, Intel Xeon).", "r²SCAN relaxation in our DFT code, 128 runs (154 atoms): 101 to 719 s each on 16 vCPUs (AMD EPYC, Intel Xeon).", "HSE06 single point in our DFT code, 4 runs (154 atoms): 476 to 935 s each on 16 vCPUs (AMD EPYC, Intel Xeon)."]}